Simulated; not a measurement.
{"formula": "SrCd4O5", "space_group": "I4/m", "property": "refractive index and optical absorption", "method": {"name": "r²SCAN by independent particles, moved to HSE06's gap, without excitons, local fields, phonons or spin–orbit coupling", "program": "dft", "known_error": "In our tests on 54 crystals with direct gaps over 1.2 eV, it missed the refractive index measured below the gap by 3% on average, while Abbe numbers were about a quarter too high, and absorption near the edge was often only half the measured."}, "notes": ["The onsets share the error of HSE06's gap. In our tests on 31 oxides and halides of Zn, Cd, Ga, In, Ge, Sn or Sb, HSE06's gap was nearly always narrower than the measured one, by 0.55 eV on average.", "The remaining notes are on the crystal's structure and ground state.", "The gap of an oxide of Zn, Cd, In or tetravalent Sn in r²SCAN is often half the real one."], "values": {"refractive_index_at_long_wavelengths": 2.16, "electronic_permittivity": 4.69, "refractive_index_at_589_nm": 2.28, "birefringence_at_long_wavelengths": 0.014, "birefringence_at_589_nm": 0.004, "abbe_number": null, "onset_of_direct_absorption_at_1_per_μm_eV": 2.69, "onset_above_band_gap_eV": 1.05, "onset_of_direct_absorption_at_10_per_μm_eV": 3.22, "direct_absorption_at_589_nm_per_μm": 0, "efficiency_of_an_ideal_solar_cell_0.5_μm_thick_by_direct_absorption_percent": 6.7}, "structure": {"cell": {"a": 7.527, "c": 4.861}, "sites": [["Sr", "2a", 0, 0, 0], ["Cd", "8h", 0.1984, 0.3996, 0], ["O", "2b", 0, 0, 0.5], ["O", "8h", 0.1109, 0.6879, 0]], "relaxed_in": "r²SCAN", "starting_structure": "a calculated one, made by putting other elements into a structure from the Materials Project or the Crystallography Open Database and relaxing it with the learned potential PET-OMat"}, "ground_state": {"method": "r²SCAN", "program": "dft", "energy_above_hull_meV_per_atom": 6, "magnetic_order": "none"}, "notes_on_the_results": {"notes": ["Every transition is moved up by 0.96 eV, which makes the least direct gap 2.27 eV, as in HSE06. The band gap in HSE06 is 1.64 eV, and without phonons nothing is absorbed between the two.", "The transition across r²SCAN's least direct gap, at Γ, is weak: its Kane energy 2|p|²/m is 0.37 eV, as a mean over polarisations (0.00 across c and 1.1 along c). The first transition at that point whose mean Kane energy is 1 eV or more lies 0.63 eV higher.", "Direct absorption that is under 1 per μm, but can still matter in a thick piece, begins at the least direct gap of 2.27 eV.", "Some polarisation reaches 1 per μm at 2.37 eV, and at 2.85 eV all of them do, a spread of 0.48 eV. By axis, it is first reached at 2.85 eV across c and 2.37 eV along c.", "Up to 9 eV, the mean ε₂, smoothed by 0.1 eV, has a peak of 4.6 at 6.9 eV.", "The mean index rises by 0.1253 from 656 to 486 nm, for an Abbe number of 10.3, which doesn't count, since the crystal absorbs at or near those wavelengths.", "Sunlight (AM1.5G) offers 24.3 mA/cm² above the band gap of 1.64 eV, of which a film 500 nm thick on a mirror, with no reflection at its front, absorbs 5.6 by direct transitions. With only the radiative loss of a perfect absorber with that gap, a film's efficiency would be 6.7%. With so indirect a gap a real film also absorbs with a phonon's help, as silicon does, and could be far more efficient."]}, "run_times": {"this_property": ["HSE06 single point with band energies (10 atoms, 6×6×6 k-mesh, bands at 5 k-points): 75 s on 16 vCPUs (Intel Xeon).", "r²SCAN single point with independent-particle optics (10 atoms, 256 k-points, 128-point k-mesh for the optics, 96 bands, k·p interpolation between the k-points): 40 s on 4 vCPUs (AMD EPYC).", "r²SCAN single point with independent-particle optics (10 atoms, 256 k-points, 1 k-point for the optics, 19 empty bands): 11 s on 4 vCPUs (AMD EPYC).", "Together these used 23 vCPU-minutes."]}}